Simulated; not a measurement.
{"formula": "BaSO4", "space_group": "Pnma", "property": "surface energy and band edges", "of": {"face": "(1 0 0)", "termination": "O (out of 3 O), with S at 1.34 Å, 2 O (out of 3 O) at 1.49 Å, BaO at 2.42 Å, BaO at 3.58 Å and 3 O at 4.49 Å beneath it as cut"}, "method": {"name": "r²SCAN on a slab, with HSE06 for the band edges that are marked so", "program": "dft", "known_error": "In our tests on ten faces, ionisation energies were on average 0.4 eV off in HSE06 and 0.8 in r²SCAN, and up to 1.1 and 1.7 too low (MgO), and seven faces' affinities 0.3 and 0.4 eV off on average, and up to 0.9 and 1.2; the surface energy is untested."}, "notes": ["The band edges are the crystal's own, and leave out the face's states in the gap.", "The cut isn't flat, but goes round some atoms.", "The cut breaks 25.5 Ba–O (2.78 to 3.33 Å) bonds per nm², for the two new faces together.", "The slab is bare and stoichiometric. A learned potential (PET-OMat) chose its cut and starting positions, from which r²SCAN relaxed it, with its middle held. A reconstruction may have been missed.", "The remaining notes are on the crystal's structure and ground state.", "The gap in r²SCAN is typically 20 to 30% too narrow, by our tests."], "caution": "Some of these results are doubtful; see the notes after them.", "values": {"surface_energy_J_per_m2": 0.69, "ionisation_energy_eV": 8.68, "electron_affinity_eV": 1.67, "ionisation_energy_hse06_eV": 9.56, "electron_affinity_hse06_eV": 1.44, "gap_at_face_eV": 5.26, "filled_surface_states_above_valence_top_eV": 1.07, "empty_surface_states_below_conduction_bottom_eV": 0.68, "tensile_surface_stress_averaged_over_directions_N_per_m": 0.4, "outer_atoms_move_out_from_slab_middle_A": {"O": -0.31}}, "structure": {"cell": {"a": 8.905, "b": 5.454, "c": 7.177}, "sites": [["Ba", "4c", 0.1845, 0.25, 0.1577], ["S", "4c", 0.0635, 0.25, 0.6906], ["O", "4c", 0.1851, 0.25, 0.5502], ["O", "4c", 0.4135, 0.25, 0.8942], ["O", "8d", 0.0807, 0.0291, 0.8115]], "relaxed_in": "r²SCAN", "starting_structure": "a calculated one from the Materials Project", "slab": {"atoms": 72, "thickness_A": 26.7, "surface_cell": {"a": 5.45, "b": 7.18, "gamma": 90.0}}}, "ground_state": {"method": "r²SCAN", "program": "dft", "energy_above_hull_meV_per_atom": 0, "magnetic_order": "none"}, "notes_on_the_results": {"notes": ["The gap is wider than any in our tests, so the band edges may be off by more than in those.", "Another cut of this face gives 0.67 J/m².", "The remaining notes are on the crystal's structure and ground state.", "The crystal's relaxation began in space group P2_12_12_1 with 24 atoms in the primitive cell, and ended within 0.03 Å of the higher symmetry of space group Pnma.", "Learned potentials relaxed some other structures of this formula and put them higher, and DFT didn't calculate them, so one may still be lower."]}, "run_times": {"this_property": ["The learned potential PET-OMat, first guess at the structure, which DFT may not use (24 atoms): 17 s on 4 vCPUs (AMD EPYC).", "The learned potential PET-OMat, screening and relaxations of candidate slabs, 3 runs (at most 128 atoms): from 2.5 min (1 face) to 13 min (12 faces) on 16 vCPUs (AMD EPYC), summing to 18 min.", "r²SCAN relaxation in a fixed cell, 8 runs (cell with vacuum): from 28 s (48 atoms, 6 k-points, 7 steps) to 4.0 min (120 atoms, 6 k-points, 9 steps) on 16 vCPUs, summing to 9.1 min.", "r²SCAN single point, 7 runs: from 17 s (24 atoms, 48 k-points) to 2.8 min (72 atoms, 6 k-points, cell with vacuum) on 4 vCPUs, summing to 6.6 min.", "r²SCAN single point, 8 runs (cell with vacuum): from 13 s (48 atoms, 12 k-points) to 65 s (72 atoms, 12 k-points) on 16 vCPUs, summing to 5.1 min.", "r²SCAN single point with band energies, 4 runs (cell with vacuum): from 1.9 min (72 atoms, 12 k-points, bands at 22 k-points) to 4.2 min (120 atoms, 6 k-points, bands at 14 k-points) on 16 vCPUs (Intel Xeon), summing to 10 min.", "r²SCAN single point with band energies, 2 runs (24 atoms, bands at 1 k-point): 8 s (16 k-points) and 10 s (24 k-points) on 4 vCPUs (Intel Xeon).", "HSE06 single point with band energies (24 atoms, 16 k-points, bands at 2 k-points): 46 s on 16 vCPUs (AMD EPYC).", "HSE06 single point, 4 runs (cell with vacuum): from 83 s (72 atoms, 2 k-points) to 2.9 min (48 atoms, 6 k-points) on 16 vCPUs (Intel Xeon), summing to 8.5 min.", "Together these used 14 vCPU-hours.", "These runs were for 4 cuts of its faces together."]}}